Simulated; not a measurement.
{"formula": "TiOF2", "space_group": "C222_1", "property": "relaxed structure and formation energy", "method": {"name": "r²SCAN", "program": "dft", "known_error": "On oxides and halides in our tests, it missed measured formation enthalpies by 0.07 eV per atom and volumes by 1% on average. Its competing phases and elements may have used any of our builds. Put on one zero, their energies agreed within 0.13 meV per atom in nine of ten, but about one magnetic run in fifty ended in another state."}, "notes": ["A learned potential took the relaxation's first steps, and DFT finished it. No distortion of lower symmetry was looked for, except any that an order of spins or orbitals brings, so the crystal may be unstable against one.", "The hull is built from a list of measured and predicted phases of these elements, in the same method. Most of those were relaxed by a learned potential and then loosely by DFT, which in a few left the potential's cell as it was.", "In our tests the cohesive energies of 22 transition metals missed by 0.4 eV per atom on average, and a compound carries its elements' errors in proportion.", "A label such as O1 counts that element's sites, in the structure's order.", "The formation energy is relative to ω-Ti (lower in r²SCAN than its usual form), O₂ molecules and F₂ molecules.", "In a wide-gap oxide of Ti, V, Nb, Ta, Mo or W, the gap in r²SCAN is typically 0 to 15% below the measured edge of absorption, by our tests."], "caution": "Some of these results are doubtful; see the notes after them.", "structure": {"cell": {"a": 4.936, "b": 8.914, "c": 9.032}, "sites": [["Ti", "8c", 0.2237, 0.153, 0.3775], ["O", "4a", 0.6994, 0, 0], ["O", "4b", 0, 0.6472, 0.25], ["F", "4b", 0, 0.0221, 0.25], ["F", "4b", 0, 0.2903, 0.25], ["F", "8c", 0.1258, 0.1896, 0.9918]], "relaxed_in": "r²SCAN", "before_relaxation": {"source": "a calculated one from the Alexandria database", "space_group": "P2_1", "cell": {"a": 5.222, "b": 9.428, "c": 5.246, "beta": 91.54}, "sites": [["Ti", "2a", 0.1364, 0, 0.3383], ["Ti", "2a", 0.3418, 0.2486, 0.8686], ["O", "2a", 0.0901, 0.3728, 0.812], ["O", "2a", 0.1915, 0.1224, 0.0881], ["F", "2a", 0.0888, 0.5647, 0.4356], ["F", "2a", 0.3831, 0.1195, 0.5981], ["F", "2a", 0.4133, 0.8722, 0.3752], ["F", "2a", 0.418, 0.8084, 0.9045]]}}, "values": {"formation_energy_eV_per_atom": -3.537, "energy_above_hull_meV_per_atom": 28, "cohesive_energy_eV_per_atom": 5.86, "band_gap_eV": 3.8, "gap_is_direct": false, "least_direct_gap_eV": 3.83, "density_g_per_cm3": 3.4, "volume_Å3_per_atom": 12.42, "magnetic_order": "none", "dimensions_of_bonding": 3, "is_polar": false, "nearest_neighbours_Å": {"Ti–O": 1.79, "Ti–F": 1.89}, "neighbours": {"Ti": "2 O at 1.79 and 1.80 Å and 4 F at 1.89 to 2.12 Å [TiO₂F₄ octahedron, uneven bonds, angles 74 to 102°]", "O1": "2 Ti at 1.80 Å (156° apart)", "O2": "2 Ti at 1.79 Å (177° apart)", "F1": "2 Ti at 1.98 Å (108° apart)", "F2": "2 Ti at 2.01 Å (105° apart)", "F3": "2 Ti at 1.89 and 2.12 Å (138° apart)"}, "shortest_distances_of_other_pairs_Å": {"Ti–Ti": 3.19}, "lowest_mixture_of_other_formulas": [{"formula": "TiF4", "space_group": "Pnma", "share_of_atoms": 0.625, "formation_energy_eV_per_atom": -3.623, "structure_is_from": "the Materials Project"}, {"formula": "TiO2", "space_group": "I4_1/amd", "share_of_atoms": 0.375, "formation_energy_eV_per_atom": -3.326, "structure_is_from": "the Materials Project"}], "energy_above_that_mixture_meV_per_atom": -26}, "measured": ["Measured on TiOF2 (cubic, Pm-3m): band gap 2.97 eV (powder, UV-Vis diffuse reflectance).", "Measured on TiOF2 (cubic, Pm-3m): density 3.09 g/cm³ (X-ray diffraction)."], "notes_on_the_results": {"notes": ["The crystal's relaxation moved far from the starting structure.", "The crystal's relaxation began in space group P2_1 with 16 atoms in the primitive cell, and ended within 0.03 Å of the higher symmetry of space group C222_1.", "Through its 2 O and 4 F, Ti shares an edge with 1 Ti, and corners with 4 Ti (Ti–O/F–Ti 138 to 177°).", "The crystal lies 28 meV per atom above another structure of this formula, one from our own calculations in space group P3_121. That structure has a formation energy of −3.565 eV per atom and 13.8 Å³ per atom, and is listed with 12 atoms in its primitive cell. On its own mesh of k-points, that structure's gap is 3.4 eV in r²SCAN.", "The TiO₂ in the mixture lies 14 meV per atom below its usual form, which is in space group P4_2/mnm (COD 9001681).", "No moments survive from a start with parallel spins.", "The band gap is indirect, from a point near k = (0.35, 0.81, 0) to Γ. The least direct gap lies at the zone-boundary point k = (0.5, 0.5, 0). Here k is in the reciprocal axes of the conventional cell."]}, "run_times": {"relaxation_and_ground_state": ["The learned potential PET-MAD, first guess at the structure, which DFT may not use (16 atoms): 23 s on 4 vCPUs (AMD EPYC).", "r²SCAN single point, 2 runs (16 atoms): 26 s (48 k-points, spin-polarised) and 28 s (180 k-points) on 4 vCPUs (Intel Xeon).", "r²SCAN relaxation, 2 runs (16 atoms, 48 k-points): 11 s (5 steps) and 19 s (14 steps) on 16 vCPUs (Intel Xeon).", "r²SCAN single point with band energies (16 atoms, 48 k-points, bands at 77 k-points): 26 s on 16 vCPUs (Intel Xeon).", "r²SCAN single point with band energies (16 atoms, 48 k-points, bands at 32 k-points): 12 s on 4 vCPUs (Intel Xeon).", "Together these used 21 vCPU-minutes."]}}